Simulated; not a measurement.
{"formula": "AgBi(SO4)2", "space_group": "R-3", "property": "infrared spectrum", "method": {"name": "r²SCAN, from the harmonic vibrations at Γ and the Born charges", "program": "dft", "known_error": "In our tests of r²SCAN on 200 measured infrared and Raman lines of 41 crystals, half of the frequencies were within 1.6% and nine in ten within 7%, soft ones worst, but no intensity was compared with a measurement."}, "notes": ["By symmetry, the optical modes are 5Ag + 5Eg, seen in Raman spectra alone; and 6Au + 6Eu, seen in infrared spectra alone.", "Only a few kinds of bond are examined in naming a mode's motion, so it may also stretch others.", "An imaginary frequency means that in r²SCAN the crystal would distort along that vibration.", "The lines are at their harmonic, transverse frequencies, and a negative one is imaginary. Stability away from Γ wasn't calculated. Intensities are areas, averaged over directions and for a mole of the formula as it's written. A relative one has the largest as 100, and is null where symmetry forbids the line. Brackets give the direction of the field that is absorbed. Only the main shares of the kinetic energy are given.", "The values leave out spin–orbit coupling.", "The remaining notes are on the crystal's structure and ground state.", "r²SCAN puts Cu's and Ag's filled d levels too high, so such a compound's gap is typically 0.8 to 1.5 eV too narrow, and can close.", "With spin–orbit coupling a gap in r²SCAN is usually too narrow, so it needn't be nearer the real one than the gap without."], "structure": {"cell": {"a": 5.037, "c": 21.271}, "sites": [["Ag", "3a", 0, 0, 0], ["Bi", "3b", 0, 0, 0.5], ["S", "6c", 0, 0, 0.2568], ["O", "6c", 0, 0, 0.3247], ["O", "18f", 0.0277, 0.2907, 0.7684]], "relaxed_in": "r²SCAN", "starting_structure": "a calculated one from the Alexandria database"}, "values": {"infrared_active_lines": 12, "strongest_line_cm-1": null, "as_calculated_for_the_unstable_structure": {"strongest_line_cm-1": 961, "its_intensity_km_per_mol": 5600, "total_intensity_km_per_mol": 10014, "highest_polar_longitudinal_frequency_cm-1": 1279, "lines": [{"frequency_cm-1": -57, "symmetry": "Eu (⊥ c)", "relative_intensity": 2, "raman_active": false, "kinetic_energy": "O 90%", "motion": "turns SO₄ groups"}, {"frequency_cm-1": 53, "symmetry": "Eu (⊥ c)", "relative_intensity": 0, "raman_active": false, "kinetic_energy": "Ag 73%"}, {"frequency_cm-1": 58, "symmetry": "Au (∥ c)", "relative_intensity": 1, "raman_active": false, "kinetic_energy": "Ag 77%"}, {"frequency_cm-1": 87, "symmetry": "Au (∥ c)", "relative_intensity": 0, "raman_active": false, "kinetic_energy": "O 66%, Bi 26%"}, {"frequency_cm-1": 112, "symmetry": "Eu (⊥ c)", "relative_intensity": 16, "raman_active": false, "kinetic_energy": "O 45%, Bi 40%"}, {"frequency_cm-1": 131, "symmetry": "Eg", "relative_intensity": null, "raman_active": true, "kinetic_energy": "O 82%, S 18%", "motion": "shifts SO₄ groups"}, {"frequency_cm-1": 176, "symmetry": "Eg", "relative_intensity": null, "raman_active": true, "kinetic_energy": "O 86%", "motion": "turns SO₄ groups"}, {"frequency_cm-1": 179, "symmetry": "Ag", "relative_intensity": null, "raman_active": true, "kinetic_energy": "O 72%, S 28%", "motion": "shifts SO₄ groups"}, {"frequency_cm-1": 223, "symmetry": "Au (∥ c)", "relative_intensity": 6, "raman_active": false, "kinetic_energy": "O 67%, Bi 25%", "motion": "stretches Bi–O"}, {"frequency_cm-1": 286, "symmetry": "Ag", "relative_intensity": null, "raman_active": true, "kinetic_energy": "O 90%", "motion": "turns SO₄ groups"}, {"frequency_cm-1": 422, "symmetry": "Eu (⊥ c)", "relative_intensity": 2, "raman_active": false, "kinetic_energy": "O 99%", "motion": "bends SO₄ groups"}, {"frequency_cm-1": 447, "symmetry": "Eg", "relative_intensity": null, "raman_active": true, "kinetic_energy": "O 99%", "motion": "bends SO₄ groups"}, {"frequency_cm-1": 569, "symmetry": "Au (∥ c)", "relative_intensity": 5, "raman_active": false, "kinetic_energy": "O 75%, S 25%", "motion": "bends SO₄ groups"}, {"frequency_cm-1": 583, "symmetry": "Ag", "relative_intensity": null, "raman_active": true, "kinetic_energy": "O 83%, S 17%", "motion": "bends SO₄ groups"}, {"frequency_cm-1": 598, "symmetry": "Eu (⊥ c)", "relative_intensity": 8, "raman_active": false, "kinetic_energy": "O 76%, S 24%", "motion": "bends SO₄ groups"}, {"frequency_cm-1": 608, "symmetry": "Eg", "relative_intensity": null, "raman_active": true, "kinetic_energy": "O 75%, S 25%", "motion": "bends SO₄ groups"}, {"frequency_cm-1": 949, "symmetry": "Au (∥ c)", "relative_intensity": 9, "raman_active": false, "kinetic_energy": "O 96%", "motion": "stretches S–O symmetrically"}, {"frequency_cm-1": 961, "symmetry": "Eu (⊥ c)", "relative_intensity": 100, "raman_active": false, "kinetic_energy": "O 55%, S 45%", "motion": "stretches S–O antisymmetrically"}, {"frequency_cm-1": 975, "symmetry": "Ag", "relative_intensity": null, "raman_active": true, "kinetic_energy": "O 98%", "motion": "stretches S–O symmetrically"}, {"frequency_cm-1": 1016, "symmetry": "Eg", "relative_intensity": null, "raman_active": true, "kinetic_energy": "O 58%, S 42%", "motion": "stretches S–O antisymmetrically"}, {"frequency_cm-1": 1209, "symmetry": "Au (∥ c)", "relative_intensity": 29, "raman_active": false, "kinetic_energy": "O 60%, S 40%", "motion": "stretches S–O antisymmetrically"}, {"frequency_cm-1": 1258, "symmetry": "Ag", "relative_intensity": null, "raman_active": true, "kinetic_energy": "O 56%, S 44%", "motion": "stretches S–O antisymmetrically"}]}}, "ground_state": {"method": "r²SCAN", "program": "dft", "energy_above_hull_meV_per_atom": 32, "magnetic_order": "none"}, "notes_on_the_results": {"notes": ["No line or strength counts as a value, since the structure is unstable.", "The Born charges, as means over directions and each element's atoms, are 1.54 for Ag, 4.74 for Bi, 4.10 for S and −1.81 for O. A line's dipole needn't follow from the mean Born charges, since their principal values run from −3.50 to −0.89 for O."]}, "run_times": {"this_property": ["r²SCAN DFPT Γ-point phonons, permittivity and Born charges with their ground state (12 atoms, 81 k-points, further k-points of its own for the field's response): 19 s on 16 vCPUs (AMD EPYC)."]}}